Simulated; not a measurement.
{"formula": "Na2Sc2TiSe6", "space_group": "C2/m", "property": "band gap", "method": {"name": "HSE06, without phonons or spin–orbit coupling, but for the values that name the coupling", "program": "dft", "known_error": "In our tests on 150 semiconductors to which it gave 1 to 4 eV, HSE06 missed the measured gap by 0.3 eV on average, and was up to about 1 eV too narrow in ionic ones."}, "notes": ["The change that spin–orbit coupling makes to the gap is from HSE06 made self-consistent with it.", "In our tests on 16 gaps under 4 eV, HSE06 with the coupling was 0.2 eV narrower than measured on average, and it can be 1 eV narrower in an ionic crystal.", "Coordinates of k are in the reciprocal axes of the conventional cell."], "values": {"band_gap_eV": 1.33, "gap_type": "indirect", "valence_top_at": "Γ", "conduction_bottom_at": "zone-boundary point k = (0, 1, 0)", "least_direct_gap_eV": 1.65, "least_direct_gap_at": "Γ", "band_gap_with_spin_orbit_eV": 1.18, "least_direct_gap_with_spin_orbit_eV": 1.49}, "structure": {"cell": {"a": 6.63, "b": 11.413, "c": 7.344, "beta": 107.79}, "sites": [["Na", "4g", 0, 0.1697, 0], ["Sc", "4h", 0, 0.3326, 0.5], ["Ti", "2c", 0, 0, 0.5], ["Se", "4i", 0.2477, 0, 0.287], ["Se", "8j", 0.2339, 0.1596, 0.7148]], "relaxed_in": "r²SCAN", "starting_structure": "a calculated one from the Alexandria database"}, "ground_state": {"method": "r²SCAN", "program": "dft", "energy_above_hull_meV_per_atom": 26, "band_gap_eV": 0.77, "magnetic_order": "none"}, "run_times": {"this_property": ["HSE06 single point with band energies, 2 runs (11 atoms, bands at 6 k-points): 28 s (3×3×3 k-mesh) and 74 s (63 k-points) on 16 vCPUs (Intel Xeon).", "r²SCAN+SOC single point with band energies (11 atoms, 48 k-points, with a search for the band edges over many further k-points): 12 s on 16 vCPUs (AMD EPYC).", "HSE06+SOC single point with band energies (11 atoms, 3×3×3 k-mesh, bands at 2 k-points): 2.5 min on 32 vCPUs (Intel Xeon).", "Together these used 1.9 vCPU-hours."]}}